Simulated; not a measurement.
{"material": "amorphous Hf₄₄Ta₂₉Al₂₂Sc₅ oxide", "family": "amorphous high-κ oxides", "design": {"base": "Hf", "second": "Ta", "second_percent": 29, "third": "Al", "third_percent": 22, "fourth": "Sc", "fourth_percent": 5, "nitrogen": 0}, "nominal_atomic_percent": {"Al": 7.31, "Hf": 14.62, "O": 66.78, "Sc": 1.66, "Ta": 9.63}, "method": "One cell of this glass, which learned potentials quenched from the melt and DFT then relaxed. One cell's values scatter about the glass's. Springs kept the hot anions from pairing. So fast a quench leaves more disorder than a real glass has, and the composition may really crystallise or unmix. VASP then calculated the cells in r²SCAN+rVV10 at one k-point, without spin. A cell counts as relaxed if no force is over 0.15 eV/Å. A learned potential proposes how the ions follow a strain or a field, and directions in which it slides are pinned. That can leave one cell's modulus a fifth too high. The moduli are Voigt's averages, an upper bound. Neighbours are counted within 1.32 times the cation's usual distance to its three nearest anions, and their means are over the cations. The mean bond length averages each kind of bond's median. The formation energy is from the elements' crystals and molecules, whose runs had their own cutoff and k-meshes, with no correction. The electrons' responses are plain r²SCAN's. The spectrum is of independent electrons on a finer mesh, with the empty bands raised by HSE06's shift. Tauc's line is fitted where α is 30,000 to 200,000 per cm, and no gap is given where it ends well below the cells' lowest transitions. The index is at 633 nm, from ε∞ in a finite field, with that spectrum's dispersion.", "check_against_measurements": {"summary": "Against measurements on dense films and bulk glasses of oxides and oxynitrides, this method's mean error, and its root-mean-square error in a change, were: density 1% low and 5% (45 cases); Young's modulus 18% low and 21% (29 cases); index 1% high and 3% (34 cases); dielectric constant κ 3% low and 37% (76 cases); Tauc gap 13% low and 23% (31 cases, and 1 with no value). Over amorphous materials of all sorts, they were 1% high and 2% for 50 bond lengths, and 1% high and 13% for 53 coordination numbers. No formation energy or thermal conductivity was compared.", "properties": {"density": {"bar": "met", "least_change_taken_as_resolved": "12%"}, "Young's modulus": {"bar": "missed, with an error in a change of 21% (23% among films), against a bar of 11% and 64% for predicting no change", "least_change_taken_as_resolved": "26%"}, "refractive index": {"bar": "missed, with an error in a change of 4.1% among films, against a bar of 3.5% and 19% for predicting no change", "least_change_taken_as_resolved": "7%"}, "dielectric constant κ": {"bar": "missed, with an error in a change of 37% (45% among films), against a bar of 15% and 90% for predicting no change", "least_change_taken_as_resolved": "57%"}, "Tauc gap": {"bar": "missed, with an error in a change of 23%, against a bar of 9% and 39% for predicting no change", "least_change_taken_as_resolved": "26%"}, "mean bond length": {"bar": "missed, with an error in a change of 2.7% among films, against a bar of 2% and 22% for predicting no change", "least_change_taken_as_resolved": "4%"}, "mean coordination number": {"bar": "missed, with an error in a change of 13% (15% among films), against a bar of 10% and 69% for predicting no change", "least_change_taken_as_resolved": "17%"}}}, "atoms_in_the_cell": {"Al": 7, "Hf": 14, "O": 64, "Sc": 2, "Ta": 9}, "density_g_per_cm3": 7.679, "youngs_modulus_gpa": 132.323, "mean_coordination": 6.0, "mean_bond_length_angstrom": 2.037, "formation_energy_ev_per_atom": -3.412, "static_dielectric_constant": 16.403, "refractive_index": 2.031, "tauc_gap_ev": 5.078, "bulk_modulus_gpa": 114.978, "shear_modulus_gpa": 50.575, "electronic_dielectric_constant": 3.999, "hse06_gap_between_levels_at_gamma_ev": 4.862, "failures": [], "structure_from_the_learned_potential": {"cubic_cell_side_angstrom": 10.518, "positions_angstrom": {"Al": [[8.752, 6.376, 5.599], [4.278, 2.929, 10.439], [8.239, 9.876, 10.225], [1.193, 2.138, 10.108], [0.301, 7.009, 0.542], [2.037, 4.944, 9.783], [9.633, 4.402, 0.842]], "Hf": [[0.222, 9.375, 5.062], [6.358, 8.101, 4.49], [9.43, 3.911, 8.287], [1.579, 9.259, 9.546], [3.569, 6.843, 4.963], [6.953, 5.046, 3.358], [4.448, 5.991, 0.979], [2.257, 8.4, 2.344], [8.542, 8.099, 2.204], [7.396, 6.294, 10.512], [3.238, 10.209, 5.447], [4.158, 3.062, 4.558], [0.062, 0.834, 7.386], [7.872, 0.489, 3.628]], "O": [[8.434, 10.265, 1.525], [6.617, 0.678, 7.499], [1.423, 0.809, 8.927], [5.806, 8.816, 7.906], [9.622, 1.423, 2.961], [8.172, 2.082, 4.988], [3.082, 3.218, 6.375], [3.821, 9.816, 2.426], [5.254, 4.289, 0.372], [7.546, 7.644, 6.231], [8.077, 6.987, 3.85], [3.814, 9.381, 9.509], [6.456, 10.424, 10.183], [5.595, 6.997, 9.912], [6.67, 8.983, 2.723], [3.8, 1.058, 4.173], [0.633, 5.328, 0.218], [2.565, 2.782, 3.121], [1.861, 6.27, 6.191], [1.31, 0.485, 5.789], [4.078, 1.55, 1.091], [1.269, 6.548, 2.994], [3.826, 7.136, 2.723], [8.267, 4.028, 2.192], [1.103, 1.667, 1.303], [0.623, 4.121, 4.715], [1.279, 10.279, 3.23], [7.543, 3.962, 7.46], [2.884, 4.841, 1.465], [10.223, 3.058, 10.019], [5.599, 2.638, 5.891], [8.491, 4.777, 9.895], [10.168, 7.537, 5.689], [10.086, 10.332, 10.317], [7.969, 8.169, 0.176], [0.002, 8.491, 1.665], [4.566, 8.669, 5.192], [9.204, 6.336, 1.261], [3.49, 5.935, 9.599], [6.462, 6.263, 1.743], [6.903, 10.011, 5.185], [9.557, 5.8, 7.203], [5.451, 3.832, 3.34], [9.325, 9.407, 3.641], [1.889, 10.049, 0.93], [2.157, 8.501, 4.727], [3.059, 4.888, 4.474], [4.839, 1.933, 9.124], [3.9, 0.157, 7.178], [2.065, 7.616, 0.493], [5.554, 6.272, 4.524], [0.622, 9.153, 7.428], [8.347, 4.773, 4.867], [9.234, 10.288, 6.158], [6.383, 1.206, 2.676], [0.107, 7.605, 9.35], [0.453, 2.93, 7.112], [4.399, 6.612, 6.915], [1.179, 5.096, 8.199], [2.568, 3.247, 9.915], [8.524, 9.531, 8.508], [0.181, 3.927, 2.246], [2.41, 7.807, 8.213], [8.901, 1.903, 7.848]], "Sc": [[9.451, 3.337, 3.765], [5.604, 10.418, 1.565]], "Ta": [[4.282, 7.463, 8.512], [0.572, 7.13, 7.467], [2.752, 1.015, 2.32], [10.417, 0.084, 1.712], [1.718, 4.738, 2.93], [1.625, 4.281, 6.334], [7.246, 2.343, 6.631], [7.496, 9.419, 7.01], [5.073, 0.162, 8.698]]}}, "structure_relaxed_by_dft": {"cubic_cell_side_angstrom": 10.55, "positions_angstrom": {"Al": [[8.813, 6.39, 5.622], [4.246, 2.885, 10.449], [8.26, 9.937, 10.269], [1.16, 2.135, 10.153], [0.256, 7.036, 0.531], [2.057, 4.979, 9.918], [9.655, 4.401, 0.847]], "Hf": [[0.233, 9.398, 5.069], [6.392, 8.126, 4.522], [9.43, 3.898, 8.329], [1.578, 9.272, 9.592], [3.584, 6.859, 4.979], [6.989, 5.079, 3.364], [4.485, 5.979, 0.971], [2.265, 8.419, 2.339], [8.56, 8.138, 2.221], [7.452, 6.346, 10.541], [3.252, 10.222, 5.434], [4.172, 3.098, 4.545], [0.061, 0.794, 7.429], [7.897, 0.496, 3.647]], "O": [[8.445, 10.314, 1.545], [6.635, 0.671, 7.516], [1.4, 0.795, 8.988], [5.864, 8.842, 7.943], [9.649, 1.432, 2.977], [8.2, 2.093, 4.997], [3.118, 3.31, 6.368], [3.825, 9.853, 2.476], [5.195, 4.242, 0.393], [7.604, 7.646, 6.284], [8.117, 7.026, 3.875], [3.845, 9.376, 9.54], [6.466, 10.465, 10.218], [5.643, 6.977, 9.925], [6.689, 9.003, 2.741], [3.744, 1.098, 4.188], [0.559, 5.354, 0.19], [2.631, 2.846, 3.043], [1.88, 6.264, 6.196], [1.313, 0.453, 5.827], [4.079, 1.503, 1.063], [1.275, 6.587, 3.008], [3.839, 7.157, 2.666], [8.306, 4.046, 2.199], [1.101, 1.656, 1.317], [0.666, 4.115, 4.741], [1.281, 10.31, 3.251], [7.559, 3.972, 7.471], [2.782, 4.948, 1.347], [10.208, 3.038, 10.081], [5.618, 2.61, 5.861], [8.516, 4.808, 9.917], [10.217, 7.566, 5.746], [10.121, 10.346, 10.386], [7.998, 8.233, 0.182], [10.539, 8.517, 1.678], [4.583, 8.704, 5.146], [9.204, 6.379, 1.276], [3.501, 5.997, 9.642], [6.494, 6.263, 1.728], [6.96, 10.024, 5.219], [9.654, 5.743, 7.189], [5.482, 3.87, 3.341], [9.363, 9.455, 3.642], [1.913, 10.072, 0.953], [2.158, 8.516, 4.748], [3.13, 4.943, 4.388], [4.814, 1.923, 9.112], [3.919, 0.085, 7.182], [2.004, 7.658, 0.472], [5.579, 6.303, 4.518], [0.634, 9.183, 7.487], [8.392, 4.801, 4.865], [9.276, 10.299, 6.172], [6.366, 1.181, 2.73], [0.069, 7.622, 9.368], [0.487, 2.926, 7.23], [4.397, 6.683, 6.926], [1.246, 5.157, 8.271], [2.536, 3.245, 9.963], [8.585, 9.656, 8.54], [0.19, 3.957, 2.256], [2.411, 7.827, 8.243], [8.928, 1.908, 7.835]], "Sc": [[9.5, 3.353, 3.775], [5.608, 10.433, 1.584]], "Ta": [[4.298, 7.494, 8.557], [0.605, 7.138, 7.511], [2.756, 1.019, 2.326], [10.443, 0.071, 1.747], [1.745, 4.773, 2.923], [1.603, 4.29, 6.41], [7.261, 2.347, 6.639], [7.549, 9.441, 7.04], [5.093, 0.151, 8.71]]}}, "run_times": ["melt and quench on the learned potential PET-MAD-S 1.6 (with VASP's single points, to correct its pressure), 6 runs (96 to 102 atoms): 6,196 to 7,152 s each on 4 vCPUs (AMD EPYC).", "r²SCAN+rVV10 relaxation in VASP, 6 runs (96 to 102 atoms): 322 to 759 s each on 16 vCPUs (AMD EPYC, Intel Xeon).", "r²SCAN response to a field in VASP, 4 runs (96 to 102 atoms): 909 to 2,084 s each on 16 vCPUs (AMD EPYC, Intel Xeon).", "r²SCAN+rVV10 force constants in VASP, 4 runs (96 to 102 atoms): 874 to 1,953 s each on 16 vCPUs (AMD EPYC, Intel Xeon).", "r²SCAN+rVV10 elastic constants in VASP, 6 runs (96 to 102 atoms): 818 to 1,471 s each on 16 vCPUs (AMD EPYC, Intel Xeon).", "HSE06 levels in VASP, 4 runs (96 to 102 atoms): 214 to 593 s each on 16 vCPUs (AMD EPYC, Intel Xeon).", "r²SCAN optical spectrum in VASP, 4 runs (96 to 102 atoms): 510 to 777 s each on 16 vCPUs (AMD EPYC, Intel Xeon)."]}